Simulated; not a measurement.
{"formula": "CaTiS3", "space_group": "P1", "property": "band gap under pressure", "method": {"name": "r²SCAN, from cells of slightly less and more volume with the shape and atoms relaxed, at 0 K", "program": "dft", "known_error": "In our tests of r²SCAN on nine mostly stiff crystals without moments, the gap's dE/d ln V was on average 1.0 eV from the measured one and its dE/dP 7 meV per GPa, though a soft crystal's error per GPa can be many times that."}, "notes": ["The remaining notes are on the crystal's structure and ground state.", "The gap in r²SCAN is typically 20 to 30% too narrow, by our tests."], "values": {"gap_slope_with_pressure_meV_per_GPa": -83.8, "gap_slope_with_log_volume_eV": 2.79, "least_direct_gap_slope_with_log_volume_eV": 2.71, "hydrostatic_bulk_modulus_GPa": 33.3}, "structure": {"cell": {"a": 5.977, "b": 6.755, "c": 6.973, "alpha": 113.18, "beta": 102.94, "gamma": 103.67}, "sites": [["Ca", "1a", 0, 0, 0], ["Ca", "1a", 0.3971, 0.444, 0.6798], ["Ti", "1a", 0.1434, 0.8133, 0.5103], ["Ti", "1a", 0.6126, 0.7876, 0.4063], ["S", "1a", 0.218, 0.4807, 0.2909], ["S", "1a", 0.3698, 0.0132, 0.3547], ["S", "1a", 0.4632, 0.9309, 0.8197], ["S", "1a", 0.7425, 0.673, 0.1205], ["S", "1a", 0.8171, 0.5994, 0.583], ["S", "1a", 0.9767, 0.1229, 0.6493]], "relaxed_in": "r²SCAN", "starting_structure": "a calculated one from the Alexandria database"}, "ground_state": {"method": "r²SCAN", "program": "dft", "energy_above_hull_meV_per_atom": 109, "band_gap_eV": 1.12, "magnetic_order": "none"}, "notes_on_the_results": {"notes": ["With 2% less and more volume (steps of 0.02 in ln V), and the shape and atoms relaxed, the pressure changes by +0.68 and −0.65 GPa, which is a bulk modulus of 33.3 GPa. Each 1% of volume changes a by 0.26%, b by 0.41% and c by 0.47%, and the angles too.", "The r²SCAN gap changes by −54 meV when squeezed and by +58 meV when stretched, so dE/d ln V is 2.79 eV and dE/dP is −83.8 meV per GPa.", "The least direct gap changes by −52 meV when squeezed and by +56 meV when stretched, so its dE/d ln V is 2.71 eV and its dE/dP is −81.3 meV per GPa."]}, "run_times": {"this_property": ["r²SCAN relaxation in a fixed cell, 11 runs (10 atoms, 180 k-points): from 20 s (4 steps) to 62 s (6 steps) on 16 vCPUs (Intel Xeon), summing to 8.0 min.", "r²SCAN single point with band energies, 3 runs (10 atoms, 48 k-points): from 11 s to 15 s (both of those: bands at 79 k-points) on 16 vCPUs (Intel Xeon), summing to 40 s.", "Together these used 2.3 vCPU-hours."]}}